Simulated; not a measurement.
{"formula": "Y6MgSi2S14", "space_group": "P3", "property": "Pockels effect", "method": {"name": "r²SCAN perturbation theory for χ⁽²⁾, the Raman tensors, the Born charges and the vibrations at Γ, in a clamped cell at 0 K and at low optical frequency", "program": "The DFT code, with our own scripts for combining those by Veithen, Gonze and Ghosez's formula", "known_error": "In our tests on ten bulk crystals with gaps over 1.5 eV in r²SCAN, a main entry was typically 16% from the measured one and 0.6 to 1.3 times it, but three or four times off against films of AlN and GaN, and other entries were rougher."}, "notes": ["r is in Voigt's notation, with x along a and z along c. Symmetry gives the entries that aren't listed, and all change sign in the inverted crystal.", "Each largest value is over all polarisations of the light and directions of the field. The field's sense, which isn't given, is the one that makes r positive, and its parts' signs follow that.", "A field E changes the refractive index n by −n³rE/2.", "The remaining notes are on the crystal's structure and ground state.", "The gap in r²SCAN is typically 20 to 30% too narrow, by our tests."], "values": {"largest_r_pm_per_V": 1.38, "largest_n3r_pm_per_V": 22.5, "largest_n3r_over_the_permittivity_along_the_field_pm_per_V": 1.17, "of_the_largest_r": {"light_polarised": "along a", "field": "at θ = 3° from z and φ = 83° from x", "electrons_part_pm_per_V": -0.02, "ions_part_pm_per_V": 1.4, "clamped_permittivity_along_the_field": 19.2, "vibrations_that_give_most": [{"frequency_cm-1": 128, "part_pm_per_V": 0.91, "kinetic_energy": "57% on S, 27% on Y and 14% on Mg"}, {"frequency_cm-1": 63, "part_pm_per_V": 0.34, "kinetic_energy": "75% on Y and 24% on S"}]}, "of_the_largest_n3r": {"light_polarised": "along c", "field": "along c", "refractive_index": 2.538, "r_pm_per_V": 1.38, "electrons_part_pm_per_V": 0.37, "ions_part_pm_per_V": 1.0, "vibrations_that_give_most": [{"frequency_cm-1": 162, "part_pm_per_V": 0.99, "kinetic_energy": "57% on Y and 37% on S"}, {"frequency_cm-1": 63, "part_pm_per_V": 0.28, "kinetic_energy": "75% on Y and 24% on S"}]}, "r_pm_per_V": {"r13": -1.38, "r33": 1.38, "r51": -0.19, "r41": 0.13, "r22": 0.07, "r11": -0.01}, "electrons_parts_pm_per_V": {"r13": 0.02, "r33": 0.37, "r51": 0.02, "r41": 0.0, "r22": 0.02, "r11": 0.02}, "ions_parts_pm_per_V": {"r13": -1.4, "r33": 1.0, "r51": -0.21, "r41": 0.13, "r22": 0.05, "r11": -0.03}, "refractive_indices_for_light_polarised": {"across c": 2.524, "along c": 2.538}}, "structure": {"cell": {"a": 9.882, "c": 5.663}, "sites": [["Y", "3d", 0.1291, 0.3574, 0], ["Y", "3d", 0.3589, 0.2297, 0.5063], ["Mg", "1a", 0, 0, 0.282], ["Si", "1b", "1/3", "2/3", 0.4109], ["Si", "1c", "2/3", "1/3", 0.9195], ["S", "1b", "1/3", "2/3", 0.7812], ["S", "1c", "2/3", "1/3", 0.2891], ["S", "3d", 0.0905, 0.2504, 0.5258], ["S", "3d", 0.107, 0.5846, 0.2632], ["S", "3d", 0.2502, 0.1575, 0.0425], ["S", "3d", 0.5222, 0.1073, 0.77]], "relaxed_in": "r²SCAN", "starting_structure": "a calculated one from the Materials Project"}, "ground_state": {"method": "r²SCAN", "program": "dft", "energy_above_hull_meV_per_atom": 0, "magnetic_order": "none"}, "notes_on_the_results": {"notes": ["The electrons' response keeps r²SCAN's own gap, which is about 2.5 eV on its k-mesh, though a mesh can miss the band edges. The cell is clamped, as above its acoustic resonances, so the part that a piezoelectric strain adds is left out.", "The ratio of n³r to the clamped permittivity along the field is largest for about the same light and field as n³r. That permittivity is 19.2."]}, "run_times": {"this_property": ["r²SCAN DFPT Raman tensors and χ⁽²⁾ with their ground state (23 atoms, 36 k-points, 45-point k-mesh for the density and further k-points of its own for the field's response): 3.9 min on 16 vCPUs (Intel Xeon).", "r²SCAN DFPT Γ-point phonons, permittivity and Born charges with their ground state (23 atoms, 36 k-points, further k-points of its own for the field's response): 2.6 min on 16 vCPUs (Intel Xeon).", "Together these used 1.7 vCPU-hours."]}}